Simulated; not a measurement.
{"formula": "TaN", "space_group": "P-62m", "property": "Bader charges", "method": {"name": "r²SCAN, with Bader's analysis of the density", "program": "our DFT code", "known_error": "In our tests on over 100 crystals, our DFT code's and VASP's mean charges of an element differed by 0.01 e in the median, and by about 0.3 e at most, in perchlorates, where our DFT code's match a calculation with all the electrons."}, "notes": ["Sites are numbered by element in the order of the structure's list, and are given only where an element's atoms differ by 0.05 e or more.", "A Bader charge is not an oxidation state: in a salt it's usually smaller, and in an alloy it also counts how the atoms share the space.", "Our own script averages the atoms' charges, and gives any maximum of the density on a bond between two like atoms of a non-metal or metalloid to those atoms.", "Electrons between the atoms, as in an electride, count as an atom's unless the density has a maximum there.", "The values leave out spin–orbit coupling."], "structure": {"cell": {"a": 5.2, "c": 2.91}, "sites": [["Ta", "1a", 0, 0, 0], ["Ta", "2d", "1/3", "2/3", 0.5], ["N", "3f", 0.3925, 0, 0]], "relaxed_in": "r²SCAN", "starting_structure": "a measured one from the Crystallography Open Database"}, "values": {"mean_charges_e": {"Ta": 1.73, "N": -1.73}, "charges_of_unlike_sites_e": {"Ta1": 1.32, "Ta2": 1.93}, "mean_basin_volumes_Å3": {"Ta": 12.6, "N": 10.1}}, "ground_state": {"method": "r²SCAN", "program": "our DFT code", "energy_above_hull_meV_per_atom": 0, "magnetic_order": "none"}, "run_times": {"this_property": ["Our DFT code, r²SCAN single point with Bader charges (6 atoms, 1,700 k-points): 12 s on 4 vCPUs (AMD EPYC)."]}}